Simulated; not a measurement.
{"formula": "Sc3In2Te6", "space_group": "C2/m", "property": "plasma frequency and Fermi velocity", "method": {"name": "r²SCAN+rVV10", "program": "The DFT code and BoltzTraP2 26.3.1", "known_error": "In our tests on 28 metals, its plasma frequencies missed the measured ones by 13% in the median and were mostly too high, most of all in the magnets Fe and FeSn, at 1.7 and 2.6 times the measured."}, "notes": ["BoltzTraP2 interpolated the bands from 185 irreducible k-points. The sums over the Fermi surface are at 300 K, without spin–orbit coupling. The plasma frequency is Drude's, unscreened. All electrons are taken to have one mean free path λ, which isn't calculated. Correlations that make electrons heavier are left out."], "structure": {"cell": {"a": 7.225, "b": 12.505, "c": 7.883, "beta": 107.98}, "sites": [["Sc", "2a", 0, 0, 0], ["Sc", "4g", 0, 0.3307, 0], ["In", "4h", 0, 0.1662, 0.5], ["Te", "4i", 0.2581, 0, 0.7804], ["Te", "8j", 0.2416, 0.1671, 0.2246]], "relaxed_in": "r²SCAN+rVV10", "starting_structure": "a calculated one from the Alexandria database"}, "values": {"plasma_frequency_eV": 2.07, "rms_fermi_velocity_1e5_m_per_s": 4.17, "resistivity_times_mean_free_path_1e-16_ohm_m2": 50.6, "lowest_plasma_frequency_eV": 1.84, "highest_plasma_frequency_eV": 2.29, "resistivity_times_mean_free_path_along_best_axis_1e-16_ohm_m2": 41.6, "resistivity_times_mean_free_path_along_worst_axis_1e-16_ohm_m2": 61.3}, "ground_state": {"method": "r²SCAN+rVV10", "program": "dft", "energy_above_hull_meV_per_atom": 42, "magnetic_order": "none"}, "notes_on_the_results": {"notes": ["The plasma frequency is 2.29 eV at 3° from the normal to the ab plane, 2.05 at 3° from a and 1.84 along b, with a root mean square of 2.07.", "The resistivity times λ is 41.6 × 10⁻¹⁶ Ω m² at 6° from c, 52.9 at 6° from the normal to the bc plane and 61.3 along b, with a harmonic mean of 50.6."]}, "run_times": {"this_property": ["r²SCAN+rVV10 single point with band energies, 3 runs (11 atoms, 160 k-points): from 11 s (bands at 75 k-points) to 26 s (bands at 320 k-points) on 16 vCPUs (AMD EPYC), summing to 52 s.", "BoltzTraP2, band interpolation and Boltzmann transport, 2 runs (11 atoms, 3 bands): 2 s (75 irreducible k-points) and 2 s (185 irreducible k-points) on 4 vCPUs (Intel Xeon).", "Together these used 14 vCPU-minutes."]}}